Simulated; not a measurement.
{"formula": "Mg14NbZn", "space_group": "Amm2", "property": "magnetic ground state among collinear orders", "method": {"name": "r²SCAN", "program": "dft", "known_error": "On metals with no moment on V to Ni or in an f shell in our tests, it told rightly whether a magnet has a net moment or is an antiferromagnet in 4 of 7, gave moments to 7 of 18 that have no magnetic order, and made weak magnets' moments several times too large. Its competing phases and elements may have used any of our builds. Put on one zero, their energies agreed within 0.13 meV per atom in nine of ten, but about one magnetic run in fifty ended in another state."}, "notes": ["The moments are spins alone, and a site's is that within a sphere whose radius is about 0.4 of its atom's shortest bond.", "r²SCAN can give a metal moments that are too large, or that the real one lacks, and can choose the wrong order."], "caution": "Some of these results are doubtful; see the notes after them.", "values": {"magnetic_order": "antiferromagnetic", "kind_of_order_is_decided_in_this_method": true, "net_moment_μB_per_formula_unit": 0.0, "site_moments_μB": {"Nb": [1.4, -1.4]}, "list_of_orders": [{"order": "the ground state's order (spins opposed in none of the Nb–Nb pairs at 6.18 Å, all at 6.29 Å and all at 10.01 Å)", "energy_meV_per_magnetic_atom": -67}, {"order": "spins opposed in all of the Nb–Nb pairs at 6.18 Å, half at 6.29 Å and all at 10.01 Å", "energy_meV_per_magnetic_atom": -58}, {"order": "spins opposed in none of the Nb–Nb pairs at 6.18 Å, all at 6.29 Å and none at 10.01 Å", "energy_meV_per_magnetic_atom": -49}, {"order": "spins opposed in all of the Nb–Nb pairs at 6.18 Å, half at 6.29 Å and none at 10.01 Å", "energy_meV_per_magnetic_atom": -46}, {"order": "parallel spins (0.6 μB on Nb)", "energy_meV_per_magnetic_atom": 0}]}, "structure": {"cell": {"a": 10.045, "b": 6.216, "c": 10.924}, "sites": [["Mg", "2a", 0, 0, 0], ["Mg", "2a", 0, 0, 0.5006], ["Mg", "4c", 0.2525, 0, 0.163], ["Mg", "4c", 0.2577, 0, 0.6627], ["Mg", "4d", 0, 0.2488, 0.7516], ["Mg", "4e", 0.5, 0.2463, 0.2528], ["Mg", "8f", 0.26, 0.2472, 0.919], ["Nb", "2b", 0.5, 0, 0.0045], ["Zn", "2b", 0.5, 0, 0.4979]], "relaxed_in": "r²SCAN", "starting_structure": "a calculated one from the Alexandria database"}, "ground_state": {"method": "r²SCAN", "program": "dft", "energy_above_hull_meV_per_atom": 88}, "notes_on_the_results": {"notes": ["By their coarse meshes of k-points, the list's energies can be several meV off.", "Spins are parallel out to 6.22 Å, and opposed in all of the Nb–Nb pairs at 6.28 Å. The spins form alternating (102) layers, 4.8 Å apart.", "This is the lowest state found from eight collinear starts. The list's distances and energies, per Nb, are from rougher runs with fewer k-points, on the structure relaxed from parallel spins. With the two compared states relaxed and with the full k-points, this state lies 69 meV per Nb below parallel spins. The list leaves out the state without moments, which lies at +16.5."]}}